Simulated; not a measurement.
{"formula": "TlYSeS", "space_group": "P-6m2", "property": "band gap", "method": {"name": "HSE06, without phonons or spin–orbit coupling, but for the values that name the coupling", "program": "dft", "known_error": "In our tests on 56 compounds of Tl, Pb or Bi, HSE06 without spin–orbit coupling missed the measured gap by 0.5 eV on average, and was usually too wide."}, "notes": ["The change that spin–orbit coupling makes to the gap is from HSE06 made self-consistent with it.", "In our tests on 16 gaps under 4 eV, HSE06 with the coupling was 0.2 eV narrower than measured on average, and it can be 1 eV narrower in an ionic crystal."], "structure": {"cell": {"a": 4.055, "c": 15.214}, "sites": [["Tl", "1a", 0, 0, 0], ["Tl", "1d", "1/3", "2/3", 0.5], ["Y", "2i", "2/3", "1/3", 0.2421], ["Se", "2g", 0, 0, 0.3495], ["S", "2h", "1/3", "2/3", 0.1463]], "relaxed_in": "r²SCAN+rVV10", "starting_structure": "a calculated one from the Open Quantum Materials Database"}, "values": {"band_gap_eV": 1.84, "gap_type": "indirect", "valence_top_at": "Γ", "conduction_bottom_at": "K", "least_direct_gap_eV": 3.07, "least_direct_gap_at": "M", "band_gap_with_spin_orbit_eV": 1.55, "least_direct_gap_with_spin_orbit_eV": 2.94}, "ground_state": {"method": "r²SCAN+rVV10", "program": "dft", "energy_above_hull_meV_per_atom": 6, "band_gap_eV": 1.51, "band_gap_with_spin_orbit_eV": 1.21, "magnetic_order": "none"}, "run_times": {"this_property": ["HSE06 single point (8 atoms, 72 k-points): 19 s on 16 vCPUs (Intel Xeon).", "HSE06 single point with band energies (8 atoms, 32 k-points, bands at 1 k-point): 21 s on 16 vCPUs (Intel Xeon).", "HSE06+SOC single point with band energies (8 atoms, 32 k-points, bands at 1 k-point): 96 s on 16 vCPUs (Intel Xeon).", "Together these used 36 vCPU-minutes."]}}